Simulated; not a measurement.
{"series": "Lone atoms going under tetragonal MoSi₂(112)", "what_changes": "the guest", "about": "These values are gathered from the members' own records, and the series may have further members that aren't given here. A pair of members is compared in the methods that have both. The methods disagree on it if two put it in opposite orders, each by more than any stated margin, and it's otherwise too close to tell if one is within that margin. Signs are counted likewise. A percentage is null where the mean size is within the margin. Agreement between methods doesn't show that they're right.", "quantities": [{"quantity": "the shallow state's energy over that on the face, in eV", "methods_and_checks": ["Plane-wave PAW DFT in VASP 6.6.1, with its usual datasets at 450 eV. rev-vdW-DF2 made the structures, from the proposals of the learned potential PET-MAD. RPBE, BEEF-vdW and r²SCAN+rVV10 are single points on those, with all lengths scaled to each one's own lattice. The face is an ideal one, in a small cell with no other defect, and energies are electronic unless they say otherwise. The shallow zone is the first 2 to 3 Å under the face, and the deep one the next as many. The values are for one atom going under, while any others stay on the face. Our check against measurements, mostly quoted ones, had only lone atoms in pure metals, with no halogen and only two on a lattice site. It added the interstitials' zero-point energies. For the deepest H's energy against the enthalpy of solution in the bulk, in 14 cases (H), rev-vdW-DF2 was off by a mean 0.11 eV (24% of their mean size), and by 21% in the changes between them, which met our mark. The first figure is 42% in RPBE, 52% in BEEF-vdW and 23% in r²SCAN+rVV10. For the face's state against the deepest, beside the enthalpy of segregation, in 15 cases (C, S, Si and H), rev-vdW-DF2 was off by a mean 0.29 eV (23% of their mean size), and by 56% in the changes between them, which missed our mark. The first figure is 25% in RPBE, 25% in BEEF-vdW and 30% in r²SCAN+rVV10. Those on a lattice site were off by 0.70 eV (50%) and 0.75 eV (79%), against measurements that we had marked beforehand as weak. For the barriers against measured ones, most of which are of diffusion in the bulk and were set beside the inner hop's, in 15 cases (C, H, N and O), rev-vdW-DF2 was off by a mean 0.24 eV (18% of their mean size), and by 34% in the changes between them, which missed our mark. The first figure is 17% in RPBE, 19% in BEEF-vdW and 19% in r²SCAN+rVV10."], "agreement": {"margin": 0.05, "all methods": {"on_each_pair's_order": {"agree": 28, "disagree": 0}}, "RPBE against rev-vdW-DF2": {"on_each_pair's_order": {"agree": 28, "disagree": 0}, "mean_difference": 0.239, "mean_absolute_difference_as_percent_of_the_mean_size": 7.0}, "BEEF-vdW against rev-vdW-DF2": {"on_each_pair's_order": {"agree": 28, "disagree": 0}, "mean_difference": 0.228, "mean_absolute_difference_as_percent_of_the_mean_size": 6.6}, "r²SCAN+rVV10 against rev-vdW-DF2": {"on_each_pair's_order": {"agree": 28, "disagree": 0}, "mean_difference": 0.39, "mean_absolute_difference_as_percent_of_the_mean_size": 11.4}}}, {"quantity": "the deep state's energy over that on the face, in eV", "methods_and_checks": ["Plane-wave PAW DFT in VASP 6.6.1, with its usual datasets at 450 eV. rev-vdW-DF2 made the structures, from the proposals of the learned potential PET-MAD. RPBE, BEEF-vdW and r²SCAN+rVV10 are single points on those, with all lengths scaled to each one's own lattice. The face is an ideal one, in a small cell with no other defect, and energies are electronic unless they say otherwise. The shallow zone is the first 2 to 3 Å under the face, and the deep one the next as many. The values are for one atom going under, while any others stay on the face. Our check against measurements, mostly quoted ones, had only lone atoms in pure metals, with no halogen and only two on a lattice site. It added the interstitials' zero-point energies. For the deepest H's energy against the enthalpy of solution in the bulk, in 14 cases (H), rev-vdW-DF2 was off by a mean 0.11 eV (24% of their mean size), and by 21% in the changes between them, which met our mark. The first figure is 42% in RPBE, 52% in BEEF-vdW and 23% in r²SCAN+rVV10. For the face's state against the deepest, beside the enthalpy of segregation, in 15 cases (C, S, Si and H), rev-vdW-DF2 was off by a mean 0.29 eV (23% of their mean size), and by 56% in the changes between them, which missed our mark. The first figure is 25% in RPBE, 25% in BEEF-vdW and 30% in r²SCAN+rVV10. Those on a lattice site were off by 0.70 eV (50%) and 0.75 eV (79%), against measurements that we had marked beforehand as weak. For the barriers against measured ones, most of which are of diffusion in the bulk and were set beside the inner hop's, in 15 cases (C, H, N and O), rev-vdW-DF2 was off by a mean 0.24 eV (18% of their mean size), and by 34% in the changes between them, which missed our mark. The first figure is 17% in RPBE, 19% in BEEF-vdW and 19% in r²SCAN+rVV10."], "agreement": {"margin": 0.05, "all methods": {"on_each_pair's_order": {"agree": 27, "disagree": 0, "too_close_to_tell": 1}}, "RPBE against rev-vdW-DF2": {"on_each_pair's_order": {"agree": 28, "disagree": 0}, "mean_difference": 0.23, "mean_absolute_difference_as_percent_of_the_mean_size": 5.3}, "BEEF-vdW against rev-vdW-DF2": {"on_each_pair's_order": {"agree": 28, "disagree": 0}, "mean_difference": 0.28, "mean_absolute_difference_as_percent_of_the_mean_size": 6.4}, "r²SCAN+rVV10 against rev-vdW-DF2": {"on_each_pair's_order": {"agree": 27, "disagree": 0, "too_close_to_tell": 1}, "mean_difference": 0.475, "mean_absolute_difference_as_percent_of_the_mean_size": 10.9}}}, {"quantity": "the barrier from the face to the shallow state, in eV", "methods_and_checks": ["Plane-wave PAW DFT in VASP 6.6.1, with its usual datasets at 450 eV. rev-vdW-DF2 made the structures, from the proposals of the learned potential PET-MAD. RPBE, BEEF-vdW and r²SCAN+rVV10 are single points on those, with all lengths scaled to each one's own lattice. The face is an ideal one, in a small cell with no other defect, and energies are electronic unless they say otherwise. The shallow zone is the first 2 to 3 Å under the face, and the deep one the next as many. The values are for one atom going under, while any others stay on the face. Our check against measurements, mostly quoted ones, had only lone atoms in pure metals, with no halogen and only two on a lattice site. It added the interstitials' zero-point energies. For the deepest H's energy against the enthalpy of solution in the bulk, in 14 cases (H), rev-vdW-DF2 was off by a mean 0.11 eV (24% of their mean size), and by 21% in the changes between them, which met our mark. The first figure is 42% in RPBE, 52% in BEEF-vdW and 23% in r²SCAN+rVV10. For the face's state against the deepest, beside the enthalpy of segregation, in 15 cases (C, S, Si and H), rev-vdW-DF2 was off by a mean 0.29 eV (23% of their mean size), and by 56% in the changes between them, which missed our mark. The first figure is 25% in RPBE, 25% in BEEF-vdW and 30% in r²SCAN+rVV10. Those on a lattice site were off by 0.70 eV (50%) and 0.75 eV (79%), against measurements that we had marked beforehand as weak. For the barriers against measured ones, most of which are of diffusion in the bulk and were set beside the inner hop's, in 15 cases (C, H, N and O), rev-vdW-DF2 was off by a mean 0.24 eV (18% of their mean size), and by 34% in the changes between them, which missed our mark. The first figure is 17% in RPBE, 19% in BEEF-vdW and 19% in r²SCAN+rVV10."], "agreement": {"margin": 0.05, "all methods": {"on_each_pair's_order": {"agree": 21, "disagree": 0}}, "RPBE against rev-vdW-DF2": {"on_each_pair's_order": {"agree": 21, "disagree": 0}, "mean_difference": 0.194, "mean_absolute_difference_as_percent_of_the_mean_size": 5.1}, "BEEF-vdW against rev-vdW-DF2": {"on_each_pair's_order": {"agree": 21, "disagree": 0}, "mean_difference": 0.22, "mean_absolute_difference_as_percent_of_the_mean_size": 5.8}, "r²SCAN+rVV10 against rev-vdW-DF2": {"on_each_pair's_order": {"agree": 21, "disagree": 0}, "mean_difference": 0.426, "mean_absolute_difference_as_percent_of_the_mean_size": 11.2}}}, {"quantity": "the barrier from the shallow state to the deep state, in eV"}]}